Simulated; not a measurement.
{"formula": "CaMg2As2", "space_group": "P-3m1", "property": "core-level binding energy in X-ray photoemission", "of": {"line": "As 3d5/2"}, "method": {"name": "HSE06 without the valence electrons' spin–orbit coupling, with a core electron taken out of one atom in a supercell of 45 atoms, and the valence electrons relaxed (ΔSCF)", "program": "dft", "known_error": "In our tests without moments, this calculation in HSE06 put 15 measured lines of elements past Ti too low by 0.4 to 2.8 eV, so only differences between one element's crystals should be set against measurements."}, "notes": ["The hole leaves the supercell charged. The DFT code adds 0.26 eV for its periodic images, with the electrons' permittivity of 7.6 to 7.9 that it gives in r²SCAN.", "Counted from the valence band's top, an energy tells as much of that top as of the atom's charge, and a spectrum that is counted from the Fermi level would lie higher.", "The energies are the calculation's own, with no measured line to set their scale. In the supercell, the DFT code's search for a lower state of the electrons was off. Satellites, vibrations and surfaces are left out.", "The remaining notes are on the crystal's structure and ground state.", "The gap in r²SCAN is typically 20 to 30% too narrow, by our tests."], "values": {"binding_energy_from_the_valence_band_top_eV": 39.31, "counted_from": "the valence band's top"}, "structure": {"cell": {"a": 4.347, "c": 7.116}, "sites": [["Ca", "1a", 0, 0, 0], ["Mg", "2d", "1/3", "2/3", 0.3662], ["As", "2d", "1/3", "2/3", 0.7493]], "relaxed_in": "r²SCAN", "starting_structure": "a measured one from the Crystallography Open Database"}, "ground_state": {"method": "r²SCAN", "program": "dft", "energy_above_hull_meV_per_atom": 0, "magnetic_order": "none"}, "notes_on_the_results": {"notes": ["The same calculation in plain r²SCAN gives 40.37 eV. Part of that difference is the core's own, and alike in all of the element's crystals."]}, "run_times": {"this_property": ["HSE06 single point (5 atoms, 81 k-points): 9 s on 16 vCPUs (AMD EPYC).", "r²SCAN DFPT permittivity and Born charges with their ground state (5 atoms, 196 k-points, 256-point k-mesh for the field's response in a reduced basis): 63 s on 4 vCPUs (AMD EPYC).", "pydefect, image-charge correction: 2 s on 4 vCPUs (AMD EPYC).", "HSE06 ΔSCF core-level binding energy from a ground state and a spin-polarised core-hole run (45 atoms, 9 k-points): 11 min on 32 vCPUs (Intel Xeon).", "r²SCAN single point (5 atoms, 81 k-points): 1 s on 4 vCPUs (AMD EPYC).", "r²SCAN ΔSCF core-level binding energy from a ground state and a spin-polarised core-hole run (45 atoms, 9 k-points): 37 s on 16 vCPUs (AMD EPYC).", "Together these used 6.1 vCPU-hours."]}}